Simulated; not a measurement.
{"material": "amorphous Mg₀.₆Hf₀.₄O₁.₄ on Si₃Ge", "family": "amorphous insulators on silicon, germanium and other cubic channels", "design": {"channel": "Si3Ge", "host": "Mg", "guest": "Hf", "share": 0.4, "nitrogen": 0}, "what": "one periodic stack of amorphous Mg₀.₆Hf₀.₄O₁.₄ and Si₃Ge(001), with two interfaces", "formula": "Hf22Mg33Ge24O93Si64", "method": "A stack is periodic, with two abrupt interfaces on Si₃Ge(001), and has no native oxide, interlayer, hydrogen or fixed charge. The insulator has just enough extra anions to take the electrons of the faces' cut bonds. The channel is an unstrained, ordered cell of eight atoms, and not a random alloy. The insulator was melted and quenched between the faces by the learned potential PET-MAD, with every mass set to 25 u, under restraints that keep the channel whole, its back bonds free of anions, the anions apart and the film unpolarised. Then r²SCAN relaxed it for up to about eight steps at one k-point, with the channel's inner planes held, and lined up the two sides by the potentials at their atoms. The insulator's edges are medians over 6 cells of the glass alone, which PET-MAD quenched and r²SCAN relaxed. They are from PBE0 with 1/ε∞ of exact exchange, in one snapshot of PET-MAD's zero-point and 300 K vibrations. The channel's edges are HSE06's at r²SCAN's lattice, with the valence edge raised as spin–orbit coupling raises r²SCAN's. The code is our DFT code, but for the channel's lattice and spin–orbit shift and the glass's ε∞, which are VASP's.", "check_against_measurements": {"summary": "This method failed its check, against internal photoemission from one group on 12 channels and photoemission from seven groups on silicon. Between channels, a change in the insulator's conduction edge over the channel's valence edge was 0.68 eV off (root mean square), where 0.5 was allowed and predicting no change gives 0.70. A change of insulator was 0.69 eV off for electrons, against 0.64, and 0.87 for holes, against 0.92. Without silica, both were about twice as far off as predicting no change. Against internal photoemission, the conduction edges of insulators other than silica lay 0.5 eV too low on silicon, on average, and 0.5 eV too high on germanium. Barriers for holes were 0.7 eV too high on average, and Al₂O₃'s and HfO₂'s on silicon 0.9 to 2.3 eV too high. Nine of the alloy channels weren't compared, SiGe among them. The channel's gap, which the barrier for electrons subtracts, is unchecked, as are the density, the permittivity and the bonds.", "properties": {}}, "caveats": ["The potential feels no long-range field, and it sets where the ions near the interface end up, and so the interface's dipole. Melting eight pairs again in r²SCAN moved their mean barriers by up to 0.7 eV, and the standard errors leave that out.", "A stack has a gap if r²SCAN gives it over 0.3 eV at its one k-point. The others are averaged in, and the mean is unsound if they are the majority.", "By our own rule, a cell is partly crystallised if its cations' strongest Bragg peak is over half a perfect crystal's. Glassy ones have 0.15 to 0.4 of it, and some lie between.", "The hybrid's gaps of these glasses can miss those of real films by about 2 eV either way. Silica's is 9.9 eV against a measured 8.9 (Afanas'ev and Stesmans, 2000)."], "against_photoemission": "This very pair wasn't compared. In the check's MgO on Si, the insulator's conduction edge over the channel's valence edge is 0.80 eV below one group's measured value, and the barrier for holes is 0.31 eV above what follows from that group's gap of the insulator. This design may miss by another amount.", "this_stack": {"electron_barrier_ev": 1.86, "hole_barrier_ev": 3.441, "r2scan_gap_at_one_k_point_ev": 1.234}, "mean_of_all_stacks": {"electron_barrier_ev": 2.168, "hole_barrier_ev": 3.132, "percent_with_a_gap": 100.0}, "partly_crystallised": false, "strongest_bragg_peak_of_the_cations": 0.298, "mean_atom_of_the_channel_faces": {"bonds_to_insulator_anions": 2.0, "bonds_to_insulator_cations": 0.125, "bonds_along_the_face": 0.0, "share_with_under_four_bonds": 0.0}, "largest_force_left_ev_angstrom": 0.271, "quench_ps": 13.8, "structure_from_learned_potential": {"lattice_angstrom": [[10.99, 0.0, 0.0], [0.0, 10.99, 0.0], [0.0, 0.0, 31.316]], "sites_fractional": [["Si", 0.9846, 0.979, 0.4386], ["Si", 0.2753, 0.2625, 0.441], ["Si", 0.9765, 0.4767, 0.4458], ["Si", 0.2776, 0.7704, 0.443], ["Si", 0.4833, 0.9803, 0.4388], ["Si", 0.769, 0.2728, 0.4349], ["Si", 0.4783, 0.4799, 0.4379], ["Si", 0.7807, 0.7715, 0.4432], ["Ge", 0.123, 0.3717, 0.4006], ["Si", 0.3792, 0.1244, 0.3959], ["Ge", 0.1303, 0.8698, 0.3976], ["Si", 0.3769, 0.6292, 0.3968], ["Ge", 0.6246, 0.379, 0.3938], ["Si", 0.8812, 0.1266, 0.3959], ["Ge", 0.6292, 0.8684, 0.3982], ["Si", 0.8819, 0.6253, 0.3996], ["Si", 0.003, 0.2503, 0.3519], ["Ge", 0.2497, 0.0013, 0.3516], ["Si", 0.0027, 0.7472, 0.3526], ["Ge", 0.248, 0.5019, 0.3531], ["Si", 0.5011, 0.2486, 0.3509], ["Ge", 0.7501, 0.0021, 0.3522], ["Si", 0.5019, 0.7484, 0.3519], ["Ge", 0.7541, 0.5078, 0.3515], ["Si", 0.1236, 0.1264, 0.3071], ["Si", 0.3764, 0.3736, 0.3071], ["Si", 0.1236, 0.6264, 0.3071], ["Si", 0.3764, 0.8736, 0.3071], ["Si", 0.6236, 0.1264, 0.3071], ["Si", 0.8764, 0.3736, 0.3071], ["Si", 0.6236, 0.6264, 0.3071], ["Si", 0.8764, 0.8736, 0.3071], ["Si", 0.9986, 0.0014, 0.2642], ["Si", 0.2514, 0.2486, 0.2642], ["Si", 0.9986, 0.5014, 0.2642], ["Si", 0.2514, 0.7486, 0.2642], ["Si", 0.4986, 0.0014, 0.2642], ["Si", 0.7514, 0.2486, 0.2642], ["Si", 0.4986, 0.5014, 0.2642], ["Si", 0.7514, 0.7486, 0.2642], ["Ge", 0.1236, 0.3736, 0.2203], ["Si", 0.3764, 0.1264, 0.2203], ["Ge", 0.1236, 0.8736, 0.2203], ["Si", 0.3764, 0.6264, 0.2203], ["Ge", 0.6236, 0.3736, 0.2203], ["Si", 0.8764, 0.1264, 0.2203], ["Ge", 0.6236, 0.8736, 0.2203], ["Si", 0.8764, 0.6264, 0.2203], ["Si", 0.9986, 0.2486, 0.1755], ["Ge", 0.2514, 0.0014, 0.1755], ["Si", 0.9986, 0.7486, 0.1755], ["Ge", 0.2514, 0.5014, 0.1755], ["Si", 0.4986, 0.2486, 0.1755], ["Ge", 0.7514, 0.0014, 0.1755], ["Si", 0.4986, 0.7486, 0.1755], ["Ge", 0.7514, 0.5014, 0.1755], ["Si", 0.1236, 0.1264, 0.1316], ["Si", 0.3764, 0.3736, 0.1316], ["Si", 0.1236, 0.6264, 0.1316], ["Si", 0.3764, 0.8736, 0.1316], ["Si", 0.6236, 0.1264, 0.1316], ["Si", 0.8764, 0.3736, 0.1316], ["Si", 0.6236, 0.6264, 0.1316], ["Si", 0.8764, 0.8736, 0.1316], ["Si", 0.0031, 0.0002, 0.0874], ["Si", 0.2506, 0.2482, 0.0895], ["Si", 0.005, 0.5008, 0.0892], ["Si", 0.2561, 0.7421, 0.0861], ["Si", 0.5045, 0.9981, 0.0885], ["Si", 0.7497, 0.2464, 0.0888], ["Si", 0.5017, 0.4997, 0.0846], ["Si", 0.7507, 0.7482, 0.089], ["Ge", 0.1268, 0.3719, 0.0448], ["Si", 0.3824, 0.1298, 0.0477], ["Ge", 0.1221, 0.8627, 0.0431], ["Si", 0.3813, 0.6253, 0.0366], ["Ge", 0.6211, 0.3577, 0.0416], ["Si", 0.8844, 0.135, 0.0452], ["Ge", 0.628, 0.8705, 0.0429], ["Si", 0.8846, 0.6304, 0.0476], ["Si", 0.9849, 0.2748, 0.9992], ["Ge", 0.2716, 0.9866, 0.0059], ["Si", 0.9796, 0.7609, 0.997], ["Ge", 0.2669, 0.4683, 0.9941], ["Si", 0.4754, 0.2501, 0.9946], ["Ge", 0.7811, 0.9869, 0.0022], ["Si", 0.4898, 0.774, 0.993], ["Ge", 0.7747, 0.4841, 0.0078], ["O", 0.0483, 0.0281, 0.4817], ["Mg", 0.9096, 0.3943, 0.6386], ["Hf", 0.8815, 0.1633, 0.8694], ["O", 0.7343, 0.0597, 0.8544], ["Hf", 0.3774, 0.8818, 0.6669], ["O", 0.8112, 0.0232, 0.6217], ["O", 0.2635, 0.86, 0.805], ["O", 0.3857, 0.7763, 0.6119], ["Mg", 0.1385, 0.0647, 0.7299], ["O", 0.5204, 0.2929, 0.5503], ["O", 0.8897, 0.5303, 0.8805], ["O", 0.1956, 0.6358, 0.7856], ["O", 0.2111, 0.1359, 0.7896], ["O", 0.7177, 0.1209, 0.7219], ["Hf", 0.0702, 0.2732, 0.8036], ["Mg", 0.8376, 0.6073, 0.5925], ["O", 0.0578, 0.012, 0.5834], ["O", 0.2266, 0.2052, 0.583], ["Mg", 0.7198, 0.8518, 0.539], ["Mg", 0.0443, 0.5529, 0.9221], ["O", 0.88, 0.8801, 0.4518], ["O", 0.9926, 0.4383, 0.7816], ["Mg", 0.4422, 0.9092, 0.5239], ["O", 0.5435, 0.9673, 0.891], ["O", 0.2675, 0.5348, 0.6407], ["O", 0.6277, 0.2428, 0.6382], ["O", 0.8914, 0.8738, 0.9814], ["Mg", 0.4217, 0.0168, 0.7572], ["Hf", 0.6157, 0.9537, 0.8258], ["O", 0.2577, 0.4697, 0.5455], ["Hf", 0.1367, 0.1186, 0.6338], ["O", 0.6724, 0.5402, 0.803], ["O", 0.0357, 0.7068, 0.7268], ["O", 0.7645, 0.2615, 0.9036], ["O", 0.3499, 0.7889, 0.8916], ["O", 0.2057, 0.4847, 0.9422], ["Mg", 0.7575, 0.4358, 0.9153], ["Mg", 0.8779, 0.3747, 0.5251], ["Mg", 0.4018, 0.396, 0.5187], ["Mg", 0.6257, 0.6131, 0.5191], ["O", 0.0008, 0.1983, 0.7401], ["O", 0.0554, 0.9136, 0.7662], ["Hf", 0.5619, 0.7143, 0.6066], ["O", 0.7678, 0.0218, 0.535], ["Mg", 0.2717, 0.4418, 0.8815], ["Mg", 0.7966, 0.421, 0.7774], ["O", 0.0026, 0.4891, 0.5924], ["Mg", 0.4952, 0.6665, 0.891], ["O", 0.7563, 0.4855, 0.6337], ["O", 0.4433, 0.6047, 0.753], ["O", 0.8967, 0.387, 0.9831], ["O", 0.2886, 0.7289, 0.6948], ["O", 0.0942, 0.8202, 0.8619], ["Hf", 0.7622, 0.6455, 0.8569], ["O", 0.9617, 0.7255, 0.6298], ["Mg", 0.0723, 0.3089, 0.6952], ["Mg", 0.694, 0.5513, 0.6893], ["O", 0.0119, 0.5098, 0.4948], ["O", 0.5351, 0.0434, 0.5733], ["O", 0.2505, 0.4457, 0.7278], ["O", 0.5212, 0.5495, 0.582], ["O", 0.3835, 0.5725, 0.8489], ["O", 0.5503, 0.7477, 0.9466], ["Mg", 0.129, 0.1286, 0.9169], ["Mg", 0.3243, 0.4905, 0.7861], ["O", 0.2591, 0.0542, 0.8714], ["O", 0.5409, 0.6391, 0.6676], ["Mg", 0.0884, 0.5353, 0.7379], ["Hf", 0.124, 0.9787, 0.831], ["O", 0.4135, 0.3188, 0.8745], ["O", 0.0456, 0.2083, 0.9605], ["O", 0.6032, 0.7626, 0.8357], ["O", 0.7211, 0.3963, 0.7216], ["Mg", 0.6398, 0.1321, 0.9149], ["O", 0.5302, 0.0286, 0.4858], ["O", 0.2253, 0.7142, 0.4858], ["O", 0.2914, 0.9969, 0.6286], ["O", 0.8345, 0.881, 0.6995], ["O", 0.7325, 0.6878, 0.7342], ["O", 0.8877, 0.6839, 0.8076], ["O", 0.8268, 0.2564, 0.8052], ["Mg", 0.1476, 0.5999, 0.5219], ["Mg", 0.219, 0.8663, 0.582], ["Mg", 0.3413, 0.2869, 0.7152], ["O", 0.1385, 0.571, 0.8688], ["Mg", 0.6731, 0.8652, 0.9242], ["O", 0.5532, 0.9299, 0.6652], ["O", 0.0599, 0.9882, 0.6727], ["Hf", 0.9202, 0.9018, 0.6458], ["O", 0.8669, 0.3724, 0.4575], ["Mg", 0.6366, 0.0571, 0.6257], ["O", 0.009, 0.249, 0.6375], ["Mg", 0.6692, 0.9393, 0.7168], ["O", 0.4662, 0.1611, 0.7224], ["O", 0.383, 0.3588, 0.9816], ["O", 0.7816, 0.9391, 0.7803], ["O", 0.7621, 0.2589, 0.5633], ["O", 0.4514, 0.3509, 0.7903], ["Hf", 0.2401, 0.7086, 0.8465], ["O", 0.8001, 0.7906, 0.8916], ["O", 0.7495, 0.4981, 0.5481], ["O", 0.6274, 0.5403, 0.8837], ["O", 0.4822, 0.0742, 0.8131], ["O", 0.1711, 0.6906, 0.5798], ["Mg", 0.53, 0.4464, 0.8408], ["O", 0.0248, 0.4777, 0.6801], ["Hf", 0.0929, 0.5993, 0.6322], ["O", 0.3779, 0.3703, 0.4532], ["O", 0.2422, 0.0338, 0.9526], ["O", 0.7268, 0.5473, 0.9612], ["Hf", 0.3703, 0.9564, 0.9116], ["O", 0.2896, 0.9474, 0.7221], ["Mg", 0.1302, 0.3569, 0.5692], ["O", 0.6947, 0.2236, 0.4751], ["O", 0.207, 0.1948, 0.6888], ["O", 0.5506, 0.8793, 0.7623], ["Hf", 0.3835, 0.5537, 0.6913], ["O", 0.5119, 0.1664, 0.9553], ["O", 0.3837, 0.8747, 0.4577], ["Hf", 0.1392, 0.107, 0.5278], ["O", 0.0363, 0.2684, 0.8659], ["O", 0.0099, 0.2419, 0.5407], ["Hf", 0.8911, 0.7907, 0.7548], ["O", 0.548, 0.7764, 0.5432], ["O", 0.2855, 0.9861, 0.541], ["Hf", 0.6061, 0.2645, 0.701], ["Hf", 0.8505, 0.1162, 0.7662], ["O", 0.7365, 0.7552, 0.5942], ["O", 0.242, 0.2147, 0.4887], ["O", 0.9833, 0.0923, 0.8139], ["Hf", 0.6353, 0.1401, 0.5272], ["O", 0.5144, 0.5182, 0.4862], ["O", 0.7262, 0.0149, 0.9508], ["Mg", 0.3734, 0.1041, 0.5813], ["Mg", 0.9641, 0.8502, 0.908], ["Hf", 0.5889, 0.6882, 0.7737], ["O", 0.7372, 0.7305, 0.4904], ["Mg", 0.8853, 0.1178, 0.5725], ["Hf", 0.1945, 0.7931, 0.7479], ["O", 0.4711, 0.3937, 0.6892], ["O", 0.0244, 0.7102, 0.9511], ["Mg", 0.3312, 0.5901, 0.5854], ["O", 0.391, 0.8855, 0.9796], ["Mg", 0.0045, 0.5559, 0.8295], ["Hf", 0.3682, 0.2266, 0.8241], ["O", 0.2247, 0.3609, 0.8206], ["O", 0.9994, 0.0259, 0.891], ["Hf", 0.6448, 0.384, 0.5883]]}, "structure_after_r2scan": {"lattice_angstrom": [[10.99, 0.0, 0.0], [0.0, 10.99, 0.0], [0.0, 0.0, 31.316]], "sites_fractional": [["Si", 0.9779, 0.9779, 0.4376], ["Si", 0.2678, 0.2638, 0.4404], ["Si", 0.9788, 0.4812, 0.4437], ["Si", 0.2758, 0.7703, 0.441], ["Si", 0.4813, 0.9848, 0.4366], ["Si", 0.769, 0.2748, 0.4357], ["Si", 0.4718, 0.4784, 0.4373], ["Si", 0.7763, 0.7688, 0.4413], ["Ge", 0.1202, 0.372, 0.3991], ["Si", 0.3753, 0.128, 0.3954], ["Ge", 0.1257, 0.8709, 0.3972], ["Si", 0.3751, 0.6279, 0.3958], ["Ge", 0.6207, 0.3764, 0.3947], ["Si", 0.8777, 0.1276, 0.396], ["Ge", 0.6269, 0.87, 0.3974], ["Si", 0.8802, 0.6254, 0.3984], ["Si", 0.0008, 0.249, 0.3513], ["Ge", 0.2489, 0.001, 0.3511], ["Si", 0.0011, 0.7471, 0.3517], ["Ge", 0.2474, 0.5005, 0.352], ["Si", 0.4995, 0.2481, 0.3504], ["Ge", 0.75, 0.002, 0.3515], ["Si", 0.501, 0.748, 0.3511], ["Ge", 0.7524, 0.5053, 0.3514], ["Si", 0.1236, 0.1264, 0.3071], ["Si", 0.3764, 0.3736, 0.3071], ["Si", 0.1236, 0.6264, 0.3071], ["Si", 0.3764, 0.8736, 0.3071], ["Si", 0.6236, 0.1264, 0.3071], ["Si", 0.8764, 0.3736, 0.3071], ["Si", 0.6236, 0.6264, 0.3071], ["Si", 0.8764, 0.8736, 0.3071], ["Si", 0.9986, 0.0014, 0.2642], ["Si", 0.2514, 0.2486, 0.2642], ["Si", 0.9986, 0.5014, 0.2642], ["Si", 0.2514, 0.7486, 0.2642], ["Si", 0.4986, 0.0014, 0.2642], ["Si", 0.7514, 0.2486, 0.2642], ["Si", 0.4986, 0.5014, 0.2642], ["Si", 0.7514, 0.7486, 0.2642], ["Ge", 0.1236, 0.3736, 0.2203], ["Si", 0.3764, 0.1264, 0.2203], ["Ge", 0.1236, 0.8736, 0.2203], ["Si", 0.3764, 0.6264, 0.2203], ["Ge", 0.6236, 0.3736, 0.2203], ["Si", 0.8764, 0.1264, 0.2203], ["Ge", 0.6236, 0.8736, 0.2203], ["Si", 0.8764, 0.6264, 0.2203], ["Si", 0.9986, 0.2486, 0.1755], ["Ge", 0.2514, 0.0014, 0.1755], ["Si", 0.9986, 0.7486, 0.1755], ["Ge", 0.2514, 0.5014, 0.1755], ["Si", 0.4986, 0.2486, 0.1755], ["Ge", 0.7514, 0.0014, 0.1755], ["Si", 0.4986, 0.7486, 0.1755], ["Ge", 0.7514, 0.5014, 0.1755], ["Si", 0.1236, 0.1264, 0.1316], ["Si", 0.3764, 0.3736, 0.1316], ["Si", 0.1236, 0.6264, 0.1316], ["Si", 0.3764, 0.8736, 0.1316], ["Si", 0.6236, 0.1264, 0.1316], ["Si", 0.8764, 0.3736, 0.1316], ["Si", 0.6236, 0.6264, 0.1316], ["Si", 0.8764, 0.8736, 0.1316], ["Si", 0.0015, 0.0013, 0.088], ["Si", 0.2467, 0.252, 0.0901], ["Si", 0.0018, 0.5047, 0.0899], ["Si", 0.2538, 0.7429, 0.0859], ["Si", 0.5004, 0.0008, 0.089], ["Si", 0.7471, 0.2476, 0.0882], ["Si", 0.5003, 0.498, 0.0839], ["Si", 0.7483, 0.7503, 0.0893], ["Ge", 0.1235, 0.3781, 0.046], ["Si", 0.3704, 0.1264, 0.0485], ["Ge", 0.1143, 0.8606, 0.0434], ["Si", 0.3807, 0.6278, 0.036], ["Ge", 0.6138, 0.3521, 0.039], ["Si", 0.8856, 0.1379, 0.0454], ["Ge", 0.623, 0.8739, 0.044], ["Si", 0.8775, 0.6292, 0.0476], ["Si", 0.9843, 0.2824, 0.0002], ["Ge", 0.2607, 0.9838, 0.0064], ["Si", 0.967, 0.7646, 0.9976], ["Ge", 0.2624, 0.4738, 0.9949], ["Si", 0.4531, 0.2417, 0.9936], ["Ge", 0.7736, 0.994, 0.0053], ["Si", 0.4865, 0.7818, 0.9934], ["Ge", 0.7671, 0.4841, 0.0079], ["O", 0.0384, 0.0226, 0.4818], ["Mg", 0.8995, 0.3936, 0.6349], ["Hf", 0.874, 0.1753, 0.8726], ["O", 0.7379, 0.0854, 0.8368], ["Hf", 0.3736, 0.8972, 0.6672], ["O", 0.8002, 0.0179, 0.6215], ["O", 0.2664, 0.8725, 0.8039], ["O", 0.3801, 0.7881, 0.6121], ["Mg", 0.1276, 0.0716, 0.7292], ["O", 0.5077, 0.2941, 0.5502], ["O", 0.8869, 0.5391, 0.8804], ["O", 0.1894, 0.6506, 0.7881], ["O", 0.2048, 0.1479, 0.7896], ["O", 0.704, 0.1319, 0.7297], ["Hf", 0.0569, 0.2814, 0.805], ["Mg", 0.8286, 0.5976, 0.5878], ["O", 0.0465, 0.0137, 0.5836], ["O", 0.21, 0.2117, 0.5808], ["Mg", 0.7057, 0.8495, 0.5359], ["Mg", 0.0387, 0.5634, 0.9227], ["O", 0.8737, 0.8784, 0.4505], ["O", 0.9922, 0.4491, 0.7803], ["Mg", 0.4165, 0.8958, 0.5178], ["O", 0.5526, 0.986, 0.8903], ["O", 0.2575, 0.5492, 0.6428], ["O", 0.6179, 0.2489, 0.6423], ["O", 0.8739, 0.8747, 0.983], ["Mg", 0.4121, 0.0308, 0.758], ["Hf", 0.6053, 0.9671, 0.8257], ["O", 0.2505, 0.4758, 0.5443], ["Hf", 0.1252, 0.1272, 0.633], ["O", 0.6701, 0.5534, 0.8039], ["O", 0.0386, 0.7123, 0.7237], ["O", 0.7448, 0.2674, 0.9043], ["O", 0.3542, 0.817, 0.8903], ["O", 0.2002, 0.4966, 0.9434], ["Mg", 0.7499, 0.4453, 0.9145], ["Mg", 0.8389, 0.3442, 0.5207], ["Mg", 0.3972, 0.4053, 0.5192], ["Mg", 0.6213, 0.611, 0.5183], ["O", 0.9862, 0.1958, 0.7439], ["O", 0.055, 0.9193, 0.7656], ["Hf", 0.5507, 0.7136, 0.604], ["O", 0.7563, 0.0182, 0.5339], ["Mg", 0.2669, 0.456, 0.8831], ["Mg", 0.7953, 0.4343, 0.7781], ["O", 0.9943, 0.4897, 0.5908], ["Mg", 0.4961, 0.6884, 0.89], ["O", 0.7465, 0.4858, 0.6321], ["O", 0.4426, 0.6186, 0.7536], ["O", 0.8899, 0.3884, 0.9837], ["O", 0.2952, 0.7436, 0.6959], ["O", 0.0958, 0.8439, 0.8635], ["Hf", 0.7622, 0.6568, 0.8569], ["O", 0.9515, 0.7281, 0.6289], ["Mg", 0.0353, 0.3009, 0.6963], ["Mg", 0.6897, 0.5583, 0.6884], ["O", 0.0238, 0.5204, 0.4906], ["O", 0.529, 0.0537, 0.5761], ["O", 0.2513, 0.4655, 0.7288], ["O", 0.5068, 0.5482, 0.5815], ["O", 0.3793, 0.5892, 0.8507], ["O", 0.5495, 0.76, 0.947], ["Mg", 0.1172, 0.1326, 0.9183], ["Mg", 0.3191, 0.5065, 0.7874], ["O", 0.2531, 0.0708, 0.8731], ["O", 0.539, 0.647, 0.6661], ["Mg", 0.0847, 0.5392, 0.7355], ["Hf", 0.1339, 0.9914, 0.8277], ["O", 0.4071, 0.333, 0.8754], ["O", 0.0587, 0.2306, 0.9618], ["O", 0.6005, 0.7745, 0.8362], ["O", 0.7122, 0.407, 0.7233], ["Mg", 0.6229, 0.1456, 0.9207], ["O", 0.5217, 0.031, 0.4849], ["O", 0.2389, 0.7263, 0.4877], ["O", 0.2834, 0.0094, 0.6284], ["O", 0.8301, 0.8841, 0.698], ["O", 0.7291, 0.6944, 0.7338], ["O", 0.8868, 0.6904, 0.8066], ["O", 0.8427, 0.2787, 0.8086], ["Mg", 0.1482, 0.612, 0.5204], ["Mg", 0.2132, 0.8709, 0.5838], ["Mg", 0.3247, 0.3024, 0.7118], ["O", 0.1356, 0.5902, 0.8706], ["Mg", 0.6755, 0.8763, 0.927], ["O", 0.546, 0.9496, 0.6695], ["O", 0.0565, 0.9923, 0.6721], ["Hf", 0.9176, 0.9051, 0.6452], ["O", 0.8685, 0.3786, 0.455], ["Mg", 0.6299, 0.0676, 0.6279], ["O", 0.982, 0.2401, 0.6383], ["Mg", 0.6687, 0.949, 0.719], ["O", 0.448, 0.18, 0.7254], ["O", 0.3723, 0.3584, 0.9807], ["O", 0.7818, 0.9329, 0.778], ["O", 0.7449, 0.2483, 0.568], ["O", 0.4487, 0.3703, 0.7923], ["Hf", 0.2394, 0.7265, 0.8486], ["O", 0.7973, 0.8049, 0.8908], ["O", 0.7356, 0.4841, 0.5463], ["O", 0.6249, 0.5557, 0.884], ["O", 0.4701, 0.0876, 0.8144], ["O", 0.1626, 0.6949, 0.5798], ["Mg", 0.5245, 0.4619, 0.8425], ["O", 0.0138, 0.4747, 0.6788], ["Hf", 0.0802, 0.6004, 0.6315], ["O", 0.3701, 0.3712, 0.4535], ["O", 0.2261, 0.0281, 0.953], ["O", 0.7196, 0.5508, 0.9616], ["Hf", 0.3723, 0.9835, 0.9142], ["O", 0.2826, 0.9615, 0.7215], ["Mg", 0.1139, 0.3646, 0.5596], ["O", 0.7128, 0.237, 0.4817], ["O", 0.1873, 0.2095, 0.6881], ["O", 0.5451, 0.8934, 0.7643], ["Hf", 0.3801, 0.5664, 0.692], ["O", 0.4705, 0.1516, 0.9522], ["O", 0.3804, 0.8787, 0.4529], ["Hf", 0.1258, 0.1063, 0.5272], ["O", 0.0286, 0.2758, 0.8683], ["O", 0.9909, 0.2388, 0.5383], ["Hf", 0.8899, 0.7955, 0.7532], ["O", 0.5329, 0.7774, 0.5404], ["O", 0.2753, 0.988, 0.5403], ["Hf", 0.5946, 0.2749, 0.705], ["Hf", 0.8346, 0.1188, 0.7753], ["O", 0.7237, 0.7402, 0.5874], ["O", 0.2268, 0.2147, 0.4873], ["O", 0.9818, 0.0939, 0.8184], ["Hf", 0.6241, 0.1355, 0.5281], ["O", 0.5088, 0.5194, 0.4852], ["O", 0.713, 0.0299, 0.9549], ["Mg", 0.3631, 0.1094, 0.5795], ["Mg", 0.9606, 0.8633, 0.9088], ["Hf", 0.5884, 0.6998, 0.7743], ["O", 0.7312, 0.7268, 0.4884], ["Mg", 0.8741, 0.1128, 0.5736], ["Hf", 0.1934, 0.8007, 0.7473], ["O", 0.4636, 0.4044, 0.6879], ["O", 0.0148, 0.7202, 0.9512], ["Mg", 0.3186, 0.5918, 0.5862], ["O", 0.3876, 0.8928, 0.9802], ["Mg", 0.0091, 0.5687, 0.8281], ["Hf", 0.3615, 0.2451, 0.8241], ["O", 0.2146, 0.3737, 0.8213], ["O", 0.9672, 0.0433, 0.9017], ["Hf", 0.6303, 0.3807, 0.5901]]}, "definitions": "The barrier for holes is the channel's valence edge less the insulator's, and that for electrons is the insulator's conduction edge less the channel's. By our own rule, the glass's valence edge passes over one filled level for every 20 anions, which in oxides usually puts it 0.2 to 0.7 eV under the highest, and with nitrogen can put it further. Its conduction edge passes over up to as many empty levels that are spread over fewer than ten atoms.", "run_times": ["r²SCAN and HSE06 on the channel's crystal in our DFT code (8 atoms): 120 s on 16 vCPUs (Intel Xeon).", "melt, quench and vibrations of the glass with PET-MAD, 6 runs (113 atoms): 3,678 to 3,972 s each on 4 vCPUs (AMD EPYC).", "r²SCAN relaxation of the glass in our DFT code, 6 runs (113 atoms): 161 to 482 s each on 16 vCPUs (AMD EPYC, Intel Xeon).", "levels of the glass in our DFT code, once with HSE06 and twice with dielectric-dependent PBE0, 6 runs (113 atoms): 420 to 601 s each on 16 vCPUs (AMD EPYC).", "melt and quench of the insulator on the channel with PET-MAD, 10 runs (236 atoms): 1,107 to 2,541 s each on 16 vCPUs (AMD EPYC).", "r²SCAN relaxation of the stack in our DFT code, 10 runs (236 atoms): 178 to 485 s each on 16 vCPUs (AMD EPYC, Intel Xeon)."]}